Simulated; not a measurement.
{"material": "perovskite BaTiO₃ with 1 Cd for Ba in 8 formula units, stress-free", "wanted": "its permittivity, soft modes and gap, as a capacitor's dielectric", "series": ["perovskite BaTiO₃ with 1 M for Ba in 8 formula units, stress-free: M changes", "perovskite ATiO₃ with 1 Cd for A in 8 formula units, stress-free: A changes", "perovskite BaMO₃ with 1 Cd for Ba in 8 formula units, stress-free: M changes"], "method": "Plane-wave PAW DFT in VASP 6.6.1 (a patched build, r10), at 0 K and without spin, in a neutral periodic cell, Ba₇CdTi₈O₂₄. It has a cutoff of 600 eV, mostly the GW potentials, a correction for Pulay stress, and 8 k-points, moved a quarter of a step off Γ. The learned potential PET-MAD searched for distortions from 34 shaken starts, and PBEsol relaxed its lowest minimum. Each functional relaxed the atoms and the lattice itself, and went on downhill wherever a vibration at Γ was unstable, alone or with a strain, whose stiffness was taken from the learned potential. So only distortions with this cell's period were tried. Force constants are by central differences: along all 117 directions in PBEsol, and along the soft and polar ones (13 in r²SCAN+rVV10 and 16 in the LDA) in the others, with PBEsol's between the rest. Optical permittivities and Born charges are by perturbation theory, which VASP doesn't have for meta-GGAs. So each permittivity that is labelled r²SCAN+rVV10 has that functional's structure and forces, but PBEsol's optical part and Born charges on that structure. For fields of 1 MV/cm, the atoms are relaxed at fixed strain under the field's forces on their zero-field Born charges, with the symmetry that the field leaves. Gaps are on a finer mesh through Γ. A hybrid's is for the r²SCAN+rVV10 structure, as PBEsol's gap there plus the hybrid's change from it on a coarse mesh. The dielectric-dependent hybrid is PBE0 with its share of exact exchange set to 1 over PBEsol's mean optical permittivity there.", "definitions": "Permittivities are relative and at fixed strain, for one domain with classical ions at 0 K, and have no part from moving walls, hopping defects or carriers. a, b and c are the conventional axes of the ideal perovskite structure, as this cell deforms them. Where it shears them, values along a, b and c are along the three perpendicular directions that lie nearest to them. A mean is a third of the trace. A numerical range is for every force constant being 0.1 eV/Å² stiffer or softer, and a permittivity is given as over a value where a direction that carries a dipole is too flat to resolve. The permittivity between two fields is the change in electric displacement over the change in field, each applied to the relaxed cell. An axis's soft mode is the lowest transverse vibration that gives at least a tenth of the ions' permittivity along it, or else the one that gives most. Where several give about a tenth, a slight change in the forces can change which that is. A negative frequency is an imaginary one. A polar distortion is one that allows a polarisation which the ions on their ideal sites wouldn't, and may be only a dopant's off-centring. Shifts are from the nearest ideal sites, less the anions' mean shift. Their polarisation has no part from the electrons, and includes that of the atoms that move around a dopant or vacancy, which isn't ferroelectricity. Space groups hold within 0.012 Å, and coordinations are Hoppe's effective ones. A cell's framework is the bonds of the cations on Ti's sites, up to 1.3 times each one's mean length. The cell counts as its phase while it keeps most of the ideal framework's bonds, gains few others, and keeps roughly its shape, so it may be tilted, distorted, or rebuilt around a dopant.", "known_errors": ["Against measurements, where the first method is judged by marks that were set beforehand. In these checks alone, a cell with any polar distortion counts as having a 1/ε of 0, since none of the measured crystals is ferroelectric.", "1/ε of titanates and KTaO₃ at room temperature, in r²SCAN+rVV10, PBEsol and the LDA: 5 values are off by a mean 46%, 61% and 32%, or with signs −43%, −61% and −12% (mark 20%). That misses. Scored again afterwards, with each polar cell's own permittivity: 5 values are off by a mean 36%, 42% and 32%, or with signs −33%, −41% and −12%.", "1/ε of rutile, titanates and BaZrO₃ under 50 K, in r²SCAN+rVV10, PBEsol and the LDA: 6 values are off by a mean 32%, 49% and 31%, or with signs −27%, −49% and −2.7% (mark 20%). That misses.", "1/ε between undoped oxides or their axes, in r²SCAN+rVV10, PBEsol and the LDA: 20 changes are off by 23%, 24% and 26% of their mean size (mark 50%); the sign is right in 20, 20 and 20 of 20 (mark 80%). That passes. Scored again afterwards, with each polar cell's own permittivity: 20 changes are off by 24%, 26% and 26% of their mean size; the sign is right in 20, 19 and 20 of 20.", "1/ε with doping or alloying, in rutile, perovskites and MgO, where Al in rutile has only a sign, in r²SCAN+rVV10, PBEsol and the LDA: 7 changes are off by 132%, 122% and 136% of their mean size (mark 50%); the sign is right in 8, 5 and 7 of 10 (mark 80%). That misses. Scored again afterwards, with each polar cell's own permittivity: 7 changes are off by 62%, 72% and 63% of their mean size; the sign is right in 8, 6 and 7 of 10.", "Whether a crystal, alloy or strained film is ferroelectric when cold, in r²SCAN+rVV10, PBEsol and the LDA: it's right in 17, 15 and 17 of 19 (mark 80%). That passes.", "SrTiO₃'s permittivity between ±1 MV/cm at room temperature, from a fit that is probably extrapolated, and which of two directions in rutile a field lowers more, in r²SCAN+rVV10, PBEsol and the LDA: 1 value is off by 39%, 54% and 17%, or with signs 39%, 54% and 17% (mark 30%); the sign is right in 1, 1 and 1 of 1 (mark 100%). That misses.", "Undoped oxides' soft modes at room temperature, in r²SCAN+rVV10, PBEsol and the LDA: 11 values are off by a mean 17%, 27% and 15%, or with signs −14%, −27% and −9% (mark 15%). That misses.", "Undoped oxides' lattice constants at room temperature, in r²SCAN+rVV10, PBEsol and the LDA: 12 values are off by a mean 0.2%, 0.3% and 1.2%, or with signs −0.2%, −0.3% and −1.2% (mark 0.5%). That passes.", "Undoped oxides' optical permittivity, which for the first method is PBEsol's on its structure, in r²SCAN+rVV10, PBEsol and the LDA: 7 values are off by a mean 15%, 16% and 15%, or with signs 15%, 16% and 15% (mark 10%). That misses.", "Undoped oxides' gaps, mostly optical ones, in HSE06, the dielectric-dependent hybrid, r²SCAN+rVV10, PBEsol and the LDA: 18 values are off by a mean 8%, 6%, 29%, 42% and 40%, or with signs −2.6%, 3.0%, −29%, −42% and −40% (mark 10%); 11 changes are off by 38%, 20%, 38%, 48% and 43% of their mean size (mark 50%); the sign is right in 10, 11, 10, 9 and 10 of 11 (mark 80%). That passes.", "A ferroelectric cell's permittivity is that of one frozen domain. So a dopant or strain that makes it more polar can lower it here, and yet raise it at room temperature, by bringing the Curie point nearer. No such permittivity has a check against measurements.", "A finer k-mesh moved a soft mode's force constant by up to 0.1 eV/Å² in rutile, anatase and SrTiO₃, which is about 3% of a permittivity of 100, and 30% of one of 1,000. Equivalent axes can differ by as much. Four cases were repeated whole on finer meshes, which moved their gaps by under 1%.", "In the first 63 repeats in Quantum ESPRESSO, with other potentials, PBEsol's 1/ε differed by a median 3%. Soft crystals differed more: KTaO₃'s permittivity was about 330 here and 2,500 there, and BaO's 109 and 75.", "A doped cell is one arrangement, and not an average over them. So the arrangement, and the cell's shape, can decide the sign of a change, and of a trend with the share.", "The learned potential slightly favours polar forms. Of the first 135 cells that were searched again from another seed, two ended lower, by 1 and 4 meV per formula unit. "], "doubts": ["Some of these results are doubtful; see the notes after them."], "principal_static_permittivities": {"r²SCAN+rVV10": [23.5, 207, 244], "LDA": [36.2, 93.8, 520]}, "optical_permittivity_along_a_b_c": {"LDA": [6.6, 6.17, 6.17]}, "soft_mode_along_a_b_c_per_cm": {"r²SCAN+rVV10": [53, 54, 53], "LDA": [61, 39, 39]}, "its_share_of_the_ions'_permittivity": {"r²SCAN+rVV10": [0.11, 0.1, 0.11], "LDA": [0.83, 0.29, 0.29]}, "gap_eV": {"r²SCAN+rVV10": 2.26, "LDA": 2.07, "HSE06": 3.4, "dielectric-dependent hybrid": 3.35}, "dielectric-dependent_hybrid's_share_of_exact_exchange": 0.164, "space_group": {"r²SCAN+rVV10": "Cm, with a polar distortion", "PBEsol": "Amm2, with a polar distortion", "LDA": "Amm2, with a polar distortion"}, "a_b_c_A": {"r²SCAN+rVV10": [3.95, 4.076, 3.95], "LDA": [3.9, 3.956, 3.956]}, "angles_deg": {"r²SCAN+rVV10": [89.8, 90.0, 89.8], "LDA": [89.6, 90.0, 90.0]}, "volume_per_formula_unit_A3": {"r²SCAN+rVV10": 63.58, "LDA": 61.02}, "polarisation_of_the_ions'_shifts_by_formal_charges_uC_per_cm2": {"r²SCAN+rVV10": 28.3, "LDA": 24.0}, "saddles_that_it_left": {"r²SCAN+rVV10": ["Amm2, with a vibration that is unstable only if the strain follows, for a gain of 0.52 meV per formula unit", "Pm, with a vibration of 25i per cm, for a gain of 0.03 meV per formula unit"]}, "what_explains_them_in_r²SCAN+rVV10": {"by_element": {"Ba": {"shortest_bond_A": 2.731, "coordination": 11.8, "largest_shift_A": 0.16}, "Cd": {"shortest_bond_A": 2.392, "coordination": 7.0, "largest_shift_A": 0.58}, "Ti": {"shortest_bond_A": 1.818, "coordination": 5.2, "largest_shift_A": 0.24}, "O": {"largest_shift_A": 0.11}}, "framework's_bonds": {"ideal": 48, "lost": 0, "new": 0}, "valence_edge": {"elements'_shares": {"O": 0.99}}, "conduction_edge": {"elements'_shares": {"Ti": 0.96}}}, "changes": {"from": "perovskite BaTiO₃, stress-free", "the permittivity between fields of ±1 MV/cm along the most polarisable axis": {"r²SCAN+rVV10": 159.6, "LDA": -88.0, "methods_agree_on_the_sign": "no"}, "the gap, in eV": {"r²SCAN+rVV10": -0.49, "LDA": -0.06, "HSE06": -0.47, "dielectric-dependent hybrid": -0.53, "methods_agree_on_the_sign": "yes"}}, "r²SCAN+rVV10_structure": {"cell_A": [[7.899, 0.012, 0.001], [0.013, 8.152, 0.012], [0.002, 0.012, 7.899]], "fractional_positions": {"Ba": "0.9988 0.9971 0.9985; 0.9995 0.4943 0.9992; 0.9993 0.4930 0.4993; 0.4987 0.9996 0.9987; 0.4985 0.9971 0.4988; 0.4988 0.4899 0.9988; 0.4992 0.4943 0.4995", "Cd": "0.9935 0.9384 0.4935", "Ti": "0.2408 0.2330 0.2508; 0.2421 0.2330 0.7421; 0.2482 0.7389 0.2464; 0.2470 0.7399 0.7470; 0.7499 0.2332 0.2499; 0.7508 0.2330 0.7408; 0.7463 0.7381 0.2463; 0.7464 0.7389 0.7482", "O": "0.2514 0.2514 0.0041; 0.0029 0.2606 0.2512; 0.2423 0.0094 0.2574; 0.2536 0.2593 0.5026; 0.0026 0.2593 0.7536; 0.2463 0.0100 0.7463; 0.2494 0.7579 0.0017; 0.0012 0.7576 0.2558; 0.2521 0.5149 0.2507; 0.2451 0.7603 0.5013; 0.0013 0.7603 0.7451; 0.2508 0.5155 0.7508; 0.7530 0.2493 0.0046; 0.5046 0.2493 0.2530; 0.7617 0.0090 0.2617; 0.7512 0.2606 0.5029; 0.5041 0.2514 0.7514; 0.7574 0.0094 0.7423; 0.7519 0.7589 0.0015; 0.5015 0.7589 0.2519; 0.7495 0.5142 0.2495; 0.7558 0.7576 0.5012; 0.5017 0.7579 0.7494; 0.7507 0.5149 0.7521"}}, "notes_on_the_results": {"doubts": ["In PBEsol and the LDA a vibration that carries a dipole is so soft that the static permittivity along a (the most polarisable axis in PBEsol) is uncertain by more than 20%.", "The functionals differ more than twofold on the static permittivity along a (the most polarisable axis in PBEsol).", "The functionals end in different space groups, which adds to their differences.", "In r²SCAN+rVV10 a field of 1 MV/cm seems to switch the cell to another polarisation or form, which may even lie slightly lower, so the permittivity between the fields includes that jump, and may not be reversible.", "In r²SCAN+rVV10, PBEsol and the LDA the cell is polar, so its permittivity may be a frozen ferroelectric's, and far from that at room temperature."]}, "run_times": ["a search with the learned potential PET-MAD (40 atoms): 431 s on 16 vCPUs (AMD EPYC).", "PBEsol relaxation in VASP, 2 runs (40 atoms): 742 to 880 s each on 32 vCPUs (AMD EPYC, Intel Xeon).", "PBEsol forces on displaced atoms in VASP, 4 runs (40 atoms): 1,424 to 3,969 s each on 32 vCPUs (AMD EPYC, Intel Xeon).", "r²SCAN+rVV10 relaxation in VASP, 11 runs (40 atoms): 1,310 to 3,100 s each on 32 vCPUs (AMD EPYC, Intel Xeon).", "PBEsol permittivity and Born charges by perturbation theory in VASP, 2 runs (40 atoms): 2,194 to 2,593 s each on 32 vCPUs (AMD EPYC).", "r²SCAN+rVV10 forces on displaced atoms in VASP, 14 runs (40 atoms): 823 to 2,800 s each on 32 vCPUs (AMD EPYC, Intel Xeon).", "r²SCAN+rVV10 relaxation under constant forces in VASP, 5 runs (40 atoms): 1,248 to 2,069 s each on 32 vCPUs (AMD EPYC).", "r²SCAN+rVV10 levels on a fine mesh in VASP (40 atoms): 1,135 s on 32 vCPUs (AMD EPYC).", "PBEsol relaxation under constant forces in VASP (40 atoms): 960 s on 32 vCPUs (AMD EPYC).", "PBEsol levels on a fine mesh in VASP, 2 runs (40 atoms): 689 to 757 s each on 32 vCPUs (AMD EPYC).", "LDA relaxation in VASP, 2 runs (40 atoms): 412 to 795 s each on 32 vCPUs (AMD EPYC, Intel Xeon).", "LDA forces on displaced atoms in VASP, 2 runs (40 atoms): 281 to 1,743 s each on 32 vCPUs (AMD EPYC).", "LDA permittivity and Born charges by perturbation theory in VASP (40 atoms): 2,350 s on 32 vCPUs (Intel Xeon).", "LDA relaxation under constant forces in VASP (40 atoms): 914 s on 32 vCPUs (AMD EPYC).", "LDA levels on a fine mesh in VASP (40 atoms): 1,134 s on 32 vCPUs (Intel Xeon).", "HSE06 single point in VASP (40 atoms): 1,205 s on 32 vCPUs (AMD EPYC).", "dielectric-dependent hybrid single point in VASP (40 atoms): 924 s on 32 vCPUs (AMD EPYC)."]}